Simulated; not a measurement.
{"material": "amorphous Al₆₇Hf₁₇La₁₆ oxide", "nominal_atomic_percent": {"Al": 25.92, "Hf": 6.58, "La": 6.19, "O": 61.32}, "how_its_cells_were_made": "The learned potential PET-MAD-S 1.6 cooled 6 melts of about 100 atoms (starting temperature 2800 to 3600 K) at 62 to 79 K/ps, with its pressure corrected to DFT's, to 45% of their starting temperature, and then to 300 K in a few ps. VASP, in r²SCAN+rVV10 without spin, then relaxed each glass's atoms and volume at 0 K. Springs kept the hot anions from pairing. So fast a quench leaves more disorder than a real glass has, and the composition may really crystallise or unmix.", "cell": "Number 3 of 6. One cell's values scatter about the glass's.", "atoms_in_the_cell": {"Al": 26, "Hf": 7, "La": 6, "O": 62}, "structure": {"method": "A learned potential's quench, last relaxed in r²SCAN+rVV10 by our DFT code.", "cubic_cell_side_angstrom": 10.851, "positions_angstrom": {"Al": [[10.32, 6.97, 9.72], [8.42, 6.84, 4.1], [9.98, 5.98, 1.55], [9.58, 9.81, 8.3], [10.09, 2.68, 5.79], [3.47, 8.39, 9.36], [1.61, 9.15, 6.91], [5.95, 3.38, 0.37], [3.77, 9.14, 1.33], [5.8, 8.11, 7.04], [6.03, 0.27, 0.97], [0.01, 3.58, 3.14], [7.41, 5.8, 0.46], [1.94, 7.03, 1.04], [4.64, 5.85, 10.21], [0.42, 9.03, 2.09], [10.31, 8.94, 5.25], [0.13, 0.47, 10.31], [6.01, 7.45, 2.65], [3.89, 1.61, 2.11], [3.09, 0.59, 10.15], [4.05, 4.93, 2.29], [5.63, 1.31, 8.93], [10.6, 1.17, 1.88], [0.36, 4.82, 7.84], [6.42, 3.35, 6.86]], "Hf": [[7.46, 0.17, 6.3], [8.18, 10.17, 3.27], [3.21, 4.46, 7.36], [2.52, 2.8, 4.51], [8.58, 5.92, 6.91], [2.15, 1.4, 7.4], [5.42, 5.44, 5.2]], "La": [[4.31, 10.01, 4.62], [1.49, 3.8, 10.74], [8.85, 2.71, 9.04], [7.48, 2.91, 3.26], [7.14, 8.59, 9.9], [1.73, 6.38, 4.61]], "O": [[9.76, 0.48, 9.13], [1.32, 8.56, 5.24], [2.67, 10.52, 6.55], [5.39, 5.77, 3.13], [5.72, 1.99, 1.5], [10.53, 4.17, 9.39], [0.87, 2.06, 2.87], [9.52, 3.18, 4.18], [6.04, 0.05, 10.09], [7.33, 8.16, 3.62], [4.56, 8.39, 2.74], [3.41, 2.55, 6.34], [7.38, 4.13, 1.04], [6.34, 2.72, 9.7], [7.34, 7.35, 7.51], [1.69, 5.63, 6.9], [10.78, 4.45, 1.65], [6.27, 3.45, 5.1], [4.64, 4.57, 0.66], [8.71, 5.87, 2.71], [10.19, 6.36, 8.1], [5.22, 4.63, 7.11], [9.67, 8.61, 9.59], [8.98, 1.04, 2.53], [3.47, 9.77, 10.49], [7.74, 4.24, 7.6], [2.12, 8.73, 1.75], [7.88, 9.99, 7.97], [3.64, 7.3, 0.03], [6.3, 1.65, 7.34], [4.49, 10.72, 1.79], [0.95, 6.46, 10.55], [2.96, 1.74, 0.6], [10.24, 9.44, 3.43], [3.35, 1.07, 3.77], [4.86, 7.26, 5.8], [10.71, 9.53, 6.99], [6.81, 0.46, 4.23], [1.54, 0.55, 9.3], [10.65, 1.98, 0.29], [8.86, 1.69, 6.56], [3.43, 5.11, 9.22], [1.7, 3.33, 8.22], [2.16, 8.33, 8.29], [5.81, 9.74, 6.31], [6.67, 7.26, 1.09], [7.24, 10.0, 1.47], [5.05, 8.22, 8.65], [3.9, 1.32, 8.77], [3.67, 3.3, 2.8], [7.47, 5.82, 5.18], [0.23, 7.28, 2.01], [9.72, 7.2, 5.24], [1.11, 4.25, 4.26], [0.15, 10.44, 1.03], [2.59, 5.85, 2.16], [9.08, 6.31, 0.04], [8.76, 9.88, 5.28], [3.49, 4.76, 5.05], [0.89, 1.95, 5.85], [10.12, 4.22, 6.63], [6.35, 5.9, 9.9]]}}, "density": {"method": "The volume that VASP's r²SCAN+rVV10 gave after the learned potential's quench.", "known_error": "It was 4% from the measured density (root mean square) in 45 oxide glasses and dense films.", "g_per_cm3": 4.91}, "thermal_conductivity": {"method": "Calculated by the harmonic theory of Allen and Feldman, in r²SCAN+rVV10 without spin, by our plane-wave PAW DFT code. That relaxed the cell's atoms again at its volume, to 0.003 eV/Å, and found its force constants by perturbation theory, at 500 eV and Γ. They were interpolated to 4×4×4 wavevectors, with the long-ranged forces of the Born charges. A mode's diffusivity sums its couplings to the others by the heat flux, and we gave that sum's delta function a Gaussian's standard deviation of 1.3 meV, which is four spacings of the lower half of the modes. The modes have Bose–Einstein statistics, and the structure is frozen at every temperature. Anharmonicity, the long free paths of sound waves, any electrons' heat and a film's interfaces are left out.", "known_error": "It usually reads low, and it failed its check on films. For about 55 bulk oxide glasses at room temperature, it gave a median 0.8 of the measured value, and 0.65 to 1.1 for eight in ten. About a quarter of those were measured as diffusivities, which we multiplied by our own heat capacities. For 19 oxide and nitride films the median was 0.8 too, but that range was 0.5 to 1.6, and it predicted the changes between one laboratory's films no better than assuming none. In–Zn and In–Ga–Zn oxides read 0.45 to 0.75, and no oxide of Hf or Zr could be checked. Other temperatures are nearly unchecked, and the cold values can be much lower still, as Si₃N₄'s was at 100 K.", "at_300_k_w_per_m_k": 0.88, "along_x_y_and_z_at_300_k_w_per_m_k": [0.86, 0.922, 0.858], "by_temperature_w_per_m_k": {"100 K": 0.393, "150 K": 0.572, "200 K": 0.706, "250 K": 0.806, "300 K": 0.88, "400 K": 0.976, "500 K": 1.03, "600 K": 1.07}}, "dielectric_response": {"method": "Perturbation theory in r²SCAN+rVV10 by our DFT code, on a shifted 2×2×2 mesh, with the ions' part from the harmonic modes at Γ. One soft mode can dominate that part in a cell.", "known_error": "These weren't themselves checked against measurements. In 356 oxide cells both constants were a median 2% above those of a method in VASP, whose static constant erred by about 25% against measured oxides. That one was 1.6 to 1.8 times too high for five of nine films with much La or Zr, and only 0.4 to 0.6 of the four highest measured constants, those of Nb₂O₅, SrTa₂O₆, LaLuO₃ and a bismuth borate.", "electronic_dielectric_constant": 3.25, "static_dielectric_constant": 14.4, "mean_born_charges_e": {"Al": 2.74, "Hf": 4.54, "La": 4.06, "O": -2.05}}, "run_times": ["r²SCAN+rVV10 relaxation, perturbation theory with a field and Allen–Feldman sums in our DFT code (101 atoms): 562 s on 16 vCPUs (AMD EPYC)."]}